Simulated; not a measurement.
{"step": "Hf(CH3O)(MeCp)2(NH)* → Hf(CH3O)(MeCp)2* + NH*", "abbreviations": {"MeCp": "methylcyclopentadienyl, C6H7"}, "face": "HfN(100)", "about": "Part of a network of reactions for the thermal atomic layer deposition of HfN on itself. The slab was cut from the crystal at rev-vdW-DF2's lattice (a = 4.529 Å), and is 6.9 Å thick, with its lowest 50% of atoms held and Hf and N outermost. In rev-vdW-DF2 it had the lowest surface energy of 6 endings with the film's own formula, of 6 low-index faces that aren't polar, each in its smallest cell. In rev-vdW-DF2's tests of this slab with Cl, CO and an adatom, a finer k-mesh than the energies' moved an energy of adsorption by up to 0.02 eV (1.1%), a wider cell (where the site was the same) by 0.01 eV (0.6%), and more held layers by 0.07 eV (3.0%), where the percentages are of those energies' mean size. Its low work function can bring the program's warning of density in the vacuum, but 7.5 Å more vacuum moved the energies of NH₃, NH₂ and Br by at most 0.001 eV (0.1% of their binding). Vibrations are taken on a rigid slab, so by the reduced mass the stretch of a bond to one of its N, other than H's, can be a quarter or more too low.", "method": "Plane-wave PAW DFT in our DFT code. rev-vdW-DF2 made the structures and vibrations, from starts that learned potentials proposed, and r²SCAN+rVV10, optB88-vdW and RPBE are single points on those structures. optB88-vdW is close kin to rev-vdW-DF2, so their agreement shows little, and RPBE has no dispersion, so it binds large fragments too weakly. A star marks what is adsorbed. Each fragment is alone in its cell on a clean face, where a film that grows is crowded and rough. Energies are electronic, with no zero-point energy unless they say so. The slab is Hf60N60, with its lowest 60 atoms held, in a cell of 1.54 nm² by 27.5 Å, with a dipole correction. Its k-mesh is 2×2 shifted for structures and 3×3 shifted for energies, which are extrapolated from a Gaussian smearing of 0.2 eV. Each energy had a search for lower electronic states. rev-vdW-DF2's also tested for a magnet, and the other methods have spin only where it found one. Wavenumbers are with the slab held still, so by the reduced mass the stretch of a bond to one of its atoms is too low, by up to about half where that atom is much the lighter. Reactants and products are each at their lowest found, and apart, from runs that aren't among those timed here. Atoms count as bonded within 1.22 times the sum of their covalent radii plus 0.1 Å, and hollows of different stacking aren't told apart.", "search": "The learned potential PET-MAD began 18 scans and 40 guesses with the bonds half made, and refined the lowest, which it also tried at 24 other places. Another learned potential climbed from 32 copies of the lowest tops. DFT tried 3 of the lowest paths, and a lower one may exist. Moves between sites and conformers are taken to be faster than the step. One calculator jumped between all these structures, which is the likely cause of any warning on its trajectory's energy.", "known_errors": ["Against 15 barriers of small molecules on Ru, Rh, Ir and NiAl, derived from measurements (three are those of functionals that match molecular beams, one of them RPBE), the mean absolute error was 0.41 eV (46% of the mean size) in rev-vdW-DF2, 0.50 (55%) in r²SCAN+rVV10, 0.35 (39%) in optB88-vdW and 0.16 (18%) in RPBE. On average rev-vdW-DF2 put the 7 from the gas 0.56 eV (77%) too low, the 5 splittings on the surface 0.29 eV (31%) too low and the 3 recombinations 0.28 eV (22%) too high. In rev-vdW-DF2, 29 differences between them of over 0.2 eV (0.87 on average) were 58% off, and 86% had the right sign. So rev-vdW-DF2 missed our pass mark (0.2 eV and 25%, with differences under 50% off and 85% right in sign). RPBE met it. Trends between faces are barely tested. No measured case had a halogen, a precursor or a large ligand, or was on Mo or a silicide.", "In all 26 whole reactions that were checked against tabulated enthalpies (of metal halides, carbonyls and RuO₄), all four methods put the way from the gaseous precursor to the film too far uphill, by a mean 1.6 to 1.9 eV a molecule (47% to 57% of the mean size). Their spread doesn't show this error, and how it's shared among the steps is unknown.", "A random 162 steps were searched again on PET-MAD alone, about three times as hard and from another seed. In rev-vdW-DF2 its top was over 0.1 eV lower (about 14% of a typical barrier) in 24, and that much higher in 11. Only 10 of the lower ones were converged saddles that lead to the products, and those were at most 0.5 eV lower.", "As a test of the program alone, VASP made r²SCAN+rVV10 single points on the same structures for 1099 steps of smaller fragments without spin. Its barriers differed from our DFT code's by a mean 0.004 eV (0.6% of their mean size), and by at most 0.03."], "outcome": "The top is a saddle that was converged on DFT's forces, with a negative curvature along its mode. DFT relaxations from its two sides gave the structures before and after it. Those could stop at 0.05 eV/Å, so either may be a shelf and no true minimum.", "top_above_the_reactants_eV": {"rev-vdW-DF2": 1.35, "r²SCAN+rVV10": 1.27, "optB88-vdW": 1.31, "RPBE": 1.45, "range": "0.18 eV, 13% of their mean size (0.08 eV without RPBE)"}, "reaction_energy_eV": {"r²SCAN+rVV10": 1.05, "RPBE": 0.86, "signs": "agree"}, "rates": {"about": "By transition-state theory, at kT/h over the highest in free energy of the top and the two sides, with no tunnelling, diffusion or count of equivalent paths. Where two fragments meet, a constant is per site, and is to be multiplied by both coverages. The adsorbate's atoms vibrate harmonically on a rigid slab, with imaginary modes and those under 50 cm⁻¹ raised to that, which understates the entropy of what is loosely bound.", "°C": [200, 300, 400], "forward": {"rev-vdW-DF2_zero_point_change_to_the_top_eV": -0.07, "rev-vdW-DF2_prefactor_over_the_top_at_300_°C_per_s": "4.2e+11", "log10_rate_constant_per_s": {"rev-vdW-DF2": [-2.0, 0.4, 2.0], "r²SCAN+rVV10": [-1.2, 1.0, 2.6], "optB88-vdW": [-1.6, 0.7, 2.3], "RPBE": [-3.1, -0.5, 1.3], "range": [1.9, 1.5, 1.3], "range_without_RPBE": [0.8, 0.6, 0.6]}}, "backward": {"rev-vdW-DF2_zero_point_change_to_the_top_eV": -0.09, "rev-vdW-DF2_prefactor_over_the_top_at_300_°C_per_s": "1.0e+12", "log10_rate_constant_per_s": {"rev-vdW-DF2": [10.2, 10.5, 10.8], "r²SCAN+rVV10": [10.6, 10.9, 11.1], "optB88-vdW": [10.6, 10.9, 11.1], "RPBE": [6.8, 7.7, 8.3], "range": [3.8, 3.2, 2.8], "range_without_RPBE": [0.4, 0.4, 0.3]}}}, "in_rev-vdW-DF2": {"apart": {"Hf(CH3O)(MeCp)2(NH)*": "Hf to 4 Hf and 1 N; C to 1 Hf (×2); O to 1 Hf; N to 1 Hf", "Hf(CH3O)(MeCp)2*": "Hf to 4 Hf and 1 N; C to 1 Hf (×2); H to 1 Hf (×2); O to 1 Hf", "NH*": "N to 1 Hf"}, "along_the_path": {"before": {"eV_against_the_top_on_the_structures_mesh": -1.35, "parting_Hf1–N33_Å": 2.08, "bonded": "Hf to 4 Hf and 1 N; C to 2 Hf; C to 1 Hf; O to 1 Hf; N to 1 Hf"}, "top": {"eV_against_the_top_on_the_structures_mesh": 0.0, "parting_Hf1–N33_Å": 3.08, "bonded": "Hf to 4 Hf and 1 N; C to 1 Hf (×2); C to 2 Hf; O to 1 Hf; N to 2 Hf"}, "after": {"eV_against_the_top_on_the_structures_mesh": -0.23, "parting_Hf1–N33_Å": 3.79, "bonded": "Hf to 4 Hf and 1 N; C to 1 Hf (×2); C to 2 Hf; O to 1 Hf; N to 2 Hf"}}, "at_the_top": {"bonds_to_the_slab_Å": {"Hf1–N(s)": [2.26], "Hf1–Hf(s)": [3.17, 3.21, 3.27, 3.47], "C7–Hf(s)": [2.8], "C20–Hf(s)": [2.54, 2.68], "C22–Hf(s)": [2.34], "O32–Hf(s)": [2.15], "N33–Hf(s)": [2.06, 2.61]}, "own_bonds_Å": {"Hf1–C6": 2.65, "C2–C6": 1.5, "Hf1–C7": 2.57, "C6–C7": 1.43, "Hf1–C9": 2.51, "C7–C9": 1.44, "Hf1–C11": 2.47, "C9–C11": 1.41, "Hf1–C13": 2.55, "C6–C13": 1.41, "C11–C13": 1.43, "C15–C19": 1.5, "C19–C20": 1.48, "Hf1–C22": 2.5, "C20–C22": 1.54, "Hf1–C24": 2.32, "C22–C24": 1.48, "C19–C26": 1.37, "C24–C26": 1.45, "Hf1–O32": 2.12, "C28–O32": 1.42}, "bader_charge_e": -1.78, "bader_charges_e": {"Hf1": 1.95, "C2": 0.03, "C6": -0.08, "C7": -0.3, "C9": -0.16, "C11": -0.16, "C13": -0.14, "C15": 0.01, "C19": -0.03, "C20": -0.36, "C22": -0.48, "C24": -0.28, "C26": -0.05, "C28": 0.51, "O32": -1.22, "N33": -1.39}, "work_function_eV": {"clean": 2.87, "with_it": 2.91}, "d_band_centre_of_the_bonded_atoms_when_clean_eV": 1.44, "largest_move_of_a_slab_atom_Å": 0.26, "wavenumbers_cm-1": "172i 55 58 73 85 91 108 118 131 134 150 176 179 196 202 224 237 248 251 254 261 268 285 327 335 336 340 381 419 477 519 543 581 588 603 606 627 696 714 743 762 777 789 822 829 836 858 865 868 920 931 962 968 982 984 1008 1017 1022 1026 1028 1059 1116 1120 1143 1173 1196 1215 1218 1252 1307 1338 1354 1356 1376 1387 1408 1415 1417 1420 1425 1438 1446 1478 1529 2693 2860 2892 2894 2902 2924 2949 2961 2968 2987 2993 2995 3025 3063 3123 3133 3145 3308"}}, "notes": ["Whatever has over nine atoms other than H is in a wider cell than the rest. Each energy is taken against its own cell's clean slab."], "run_times": ["a search for a fragment's poses with the learned potential PET-MAD (154 atoms): 2,157 s on 16 vCPUs (Intel Xeon).", "a search for a step's saddles with the learned potential PET-MAD (154 atoms): 2,238 s on 16 vCPUs (Intel Xeon).", "rev-vdW-DF2 search for a saddle and its ends in our DFT code, with the learned potential PET-MAD choosing the steps, 2 runs (154 atoms): 2,308 to 13,219 s each on 16 vCPUs (Intel Xeon).", "rev-vdW-DF2 relaxation of a slab in our DFT code (120 atoms): 125 s on 16 vCPUs (AMD EPYC).", "a run of our DFT code that needed more memory, 2 runs (120 to 154 atoms): 345 to 439 s each on 16 vCPUs (AMD EPYC, Intel Xeon).", "rev-vdW-DF2 single point on a slab in our DFT code, with a search for lower electronic states, 2 runs (120 to 154 atoms): 943 to 1,102 s each on 32 vCPUs (AMD EPYC, Intel Xeon).", "r²SCAN+rVV10 single point on a slab in our DFT code, with a search for lower electronic states, 2 runs (120 to 154 atoms): 668 to 994 s each on 16 vCPUs (AMD EPYC, Intel Xeon).", "optB88-vdW single point on a slab in our DFT code, with a search for lower electronic states, 2 runs (120 to 154 atoms): 323 to 333 s each on 16 vCPUs (Intel Xeon).", "RPBE single point on a slab in our DFT code, with a search for lower electronic states, 2 runs (120 to 154 atoms): 226 to 666 s each on 16 vCPUs (Intel Xeon).", "rev-vdW-DF2 single point on a slab in our DFT code, with a search for lower electronic states (120 atoms): 122 s on 16 vCPUs (AMD EPYC).", "searches for saddles and their ends with a learned potential, and not DFT (154 atoms): 30 s on one shared H100.", "rev-vdW-DF2 force constants of an adsorbate by finite differences in our DFT code, 6 runs (154 atoms): 1,684 to 3,252 s each on 16 vCPUs (AMD EPYC, Intel Xeon)."]}